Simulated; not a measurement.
{"material": "amorphous SrTiO₃", "defect": "Ga in place of Ti", "method": "These results are calculated by density functional theory, in the hybrid HSE06 unless a key names another functional. The film is modelled by 6 periodic cells, with no surface, which were chosen from 8 for a low energy and a wide gap. First the learned potential PET-MAD-S 1.6 quenched them from the melt at about 60 K/ps, with springs to keep hot anions from pairing. r²SCAN then aged each by keeping whichever of over 100 local disturbances lowered it, and r²SCAN+rVV10 relaxed it to zero stress. Plain r²SCAN then relaxed its atoms once more. Each site is a random Ti atom of a cell. The film only relaxes about the defect, and isn't melted or annealed with it, so an impurity that was there during growth may be bonded otherwise. Our plane-wave PAW DFT code relaxed each charge at fixed volume and spin, first in r²SCAN (500 eV) from distorted starts and from the neighbouring charges' structures, and then in HSE06 (450 eV) from the best of those, at Γ. Spin–orbit coupling and zero-point motion are left out. Charged cells have Kumagai and Oba's correction, and vertical levels that of Gake et al., both in our own code, with the film's dielectric constants from perturbation theory in r²SCAN, at Γ in one to three of its cells.", "known_error": "In our tests, mostly on vacancies, H and main-group guests in oxides and nitrides, a site's thermodynamic level in HSE06 moved by 0.05 eV in VASP at the same structures (root mean square), by 0.2 in a cell four times as large, and by 0.2 with 60% more starts, which moved a mean of six sites by 0.1. Most hardly moved, and a few by 1 eV or more. Those starts moved HSE06's vertical levels by 0.4 eV, and formation energies in both HSE06 and r²SCAN by 0.2, apart from two sites in Si₃N₄. Where we compared them, HSE06's gaps of such cells lay from about 1.5 eV under measured ones (SiO₂ and AlN) to about 1 over (Nb₂O₅), so whether a level near an edge is in a real film's gap isn't settled.", "check_against_measurements": "In HSE06, eleven vertical levels in amorphous oxides were 0.9 eV from measured absorption, photoemission and detrapping energies (root mean square), which misses our bar of 0.6, though an absorption also has the attraction that these leave out. The error in a change was 1.2 eV, against 2.1 for predicting none. HSE06's thermodynamic levels in two silicate glasses failed against redox potentials in melts: under 80% of pairs were in order, and changes were worse than predicting none. A melt compensates each charge and these cells don't, and the errors follow the defect's charge, by about 1 eV for each unit.", "definitions": "A level is the Fermi level at which two relaxed charges are equal in energy, whatever barrier lies between them. A vertical level keeps the atoms of its first charge, and has no attraction between electron and hole. Each method's edges are its own highest filled and lowest empty levels of the same cell with nothing added. They can be tail states, and they and the film's own traps can lie on the miscoordinated atoms that a fast quench leaves. U is the level at which a charge gains an electron less that at which it loses one. It is given only at sites where every carrier is on or beside the defect, and the spin on the Ga changes in both steps with no bond between anions made or broken, so its mean needn't be the difference of the mean levels. A carrier counts as spread if under about half of it lies in a sphere of 15 atoms' volume. So small a cell can't hold a shallow, hydrogen-like state. A state with no unpaired electron is spin-restricted. Each method has its own state of each charge, which is the lowest that it found, except that one with a spread carrier has to be 0.7 eV lower to count, and one with a carrier trapped elsewhere 0.5 eV. Charges that weren't tried can be lower, as the film itself can trap further carriers. A bond is any contact within 0.45 Å of the covalent radii's sum that no third atom bridges at over 80°. Formation energies have the Fermi level at the method's own valence edge, and exchange atoms with α-Ga and ω-Ti. They leave out what the glass itself gained, where undoing the defect shows a gain. If the Ga held all the change, its formal valence would be the charge plus 4. An atom's spin or share is that in its Voronoi cell.", "charges_tried": ["0", "−1", "−2", "−3"], "site": "4 of 6", "place_angstrom": [0.86, 10.81, 8.22], "bonds_of_the_Ti_that_was_there_in_r2scan": "O at 1.79, O at 1.91, O at 1.94, O at 1.96, O at 1.97 Å", "the_host_cells_atoms_by_number_of_bonds_in_r2scan": {"O": {"2": 1, "3": 5, "4": 33, "5": 22, "6": 2}, "Sr": {"6": 5, "7": 6, "8": 7, "9": 2, "11": 1}, "Ti": {"5": 8, "6": 13}}, "structure_before_relaxing_made_from_the_r2scan_host": {"lattice_angstrom": [[11.623, 0.086, 0.203], [0.08, 11.155, -0.234], [0.199, -0.234, 11.164]], "positions_angstrom": {"O1": [11.11, 8.14, 3.81], "O2": [3.4, 0.65, 3.55], "O3": [3.21, 3.46, 8.65], "O4": [3.97, 2.57, 1.75], "O5": [3.68, 6.94, 3.27], "O6": [11.49, 10.85, 5.06], "O7": [1.55, 6.43, 5.13], "O8": [6.95, 2.61, 6.33], "O9": [7.47, 6.14, 0.04], "O10": [7.49, 2.05, 10.64], "O11": [10.13, 10.28, 2.56], "O12": [7.24, 10.14, 2.81], "O13": [3.81, 10.5, 0.5], "O14": [6.5, 9.75, 10.36], "O15": [1.1, 6.54, 2.18], "O16": [7.29, 4.49, 8.95], "O17": [10.37, 5.46, 4.07], "O18": [10.84, 2.61, 5.48], "O19": [9.62, 5.87, 9.47], "O20": [6.92, 5.01, 4.86], "O21": [10.44, 7.16, 7.26], "O22": [8.85, 0.82, 4.83], "O23": [1.67, 3.46, 6.58], "O24": [8.97, 4.5, 6.59], "O25": [1.11, 10.82, 2.01], "O26": [4.11, 9.79, 8.97], "O27": [4.5, 1.27, 10.24], "O28": [3.69, 7.41, 7.59], "O29": [6.47, 0.23, 7.85], "O30": [5.44, 8.29, 1.17], "O31": [1.37, 2.44, 2.83], "O32": [5.07, 9.1, 5.41], "O33": [5.28, 3.84, 10.75], "O34": [1.53, -1.08, 10.09], "O35": [9.07, 6.86, 1.97], "O36": [2.56, 4.17, 11.43], "O37": [2.23, 0.94, 8.79], "O38": [6.06, 7.23, 9.67], "O39": [6.73, 4.07, 1.74], "O40": [2.04, 1.56, 0.28], "O41": [11.88, 12.34, 7.32], "O42": [1.95, 9.81, 7.21], "O43": [1.0, 7.49, 8.68], "O44": [10.41, 7.88, -0.2], "O45": [7.34, 1.69, 2.69], "O46": [6.11, 0.27, 5.12], "O47": [1.86, 9.1, 3.93], "O48": [3.98, 2.0, 6.27], "O49": [5.12, 4.59, 7.12], "O50": [0.36, 3.55, 9.21], "O51": [10.92, 9.75, 8.68], "O52": [8.57, 8.22, 9.12], "O53": [8.54, 11.24, 0.61], "O54": [9.89, 2.08, 2.1], "O55": [6.88, 7.75, 4.09], "O56": [3.34, 7.62, 10.31], "O57": [10.95, 5.43, 1.13], "O58": [10.36, 1.29, 10.52], "O59": [9.04, 1.12, 7.44], "O60": [7.16, 6.52, 7.28], "O61": [9.22, 3.81, 11.27], "O62": [7.91, 9.56, 5.97], "O63": [3.8, 4.24, 4.76], "Sr64": [2.61, 4.55, 2.73], "Sr65": [7.93, 8.8, 0.78], "Sr66": [4.36, 5.59, 9.25], "Sr67": [5.87, 0.79, 0.88], "Sr68": [6.24, 6.29, 2.4], "Sr69": [6.28, 8.84, 7.84], "Sr70": [0.44, 8.44, 6.09], "Sr71": [8.75, 7.08, 5.44], "Sr72": [4.78, 6.62, 5.5], "Sr73": [5.73, 2.47, 8.61], "Sr74": [0.3, 2.85, 11.68], "Sr75": [4.07, -0.26, 6.91], "Sr76": [9.58, 3.28, 8.81], "Sr77": [4.07, 9.48, 2.87], "Sr78": [11.09, 10.5, 0.31], "Sr79": [11.42, 5.0, 6.3], "Sr80": [5.34, 2.36, 4.06], "Sr81": [8.9, 3.42, 4.0], "Sr82": [13.21, 1.59, 5.3], "Sr83": [8.6, 10.82, 9.1], "Sr84": [1.09, 6.52, -0.32], "Ti85": [5.09, 8.64, 10.75], "Ti86": [7.66, 6.33, 9.13], "Ti87": [6.98, 4.16, 0.04], "Ti88": [10.41, 7.78, 8.99], "Ti89": [8.44, 0.3, 2.99], "Ti90": [7.17, 4.59, 6.58], "Ti91": [10.32, 1.08, 6.12], "Ti92": [1.6, 2.68, 8.3], "Ti93": [11.67, 9.97, 3.46], "Ti94": [2.65, 8.35, 8.69], "Ti95": [6.72, 9.48, 4.64], "Ti96": [7.35, 0.8, 6.34], "Ti97": [3.55, 3.05, 0.04], "Ti98": [3.61, 3.7, 6.47], "Ti99": [8.92, 1.93, 0.59], "Ti100": [10.75, 6.55, 2.76], "Ti101": [1.93, 7.31, 3.64], "Ti102": [9.43, 5.97, 0.23], "Ti103": [2.33, 1.12, 2.14], "Ti104": [3.28, 11.07, 10.12], "Ga105": [0.86, 10.81, 8.22]}}, "gap_in_hse06_ev": 4.8, "gap_in_r2scan_ev": 3.43, "levels": [{"charges": "0/−1", "above_valence_edge_in_hse06_ev": 0.9, "below_conduction_edge_in_hse06_ev": 3.9, "above_valence_edge_in_r2scan_ev": 0.3, "notes_on_hse06": ["Here the spin changes on the atoms beside the Ga, and hardly on the Ga itself."]}, {"charges": "−1/−2", "above_valence_edge_in_hse06_ev": 4.21, "below_conduction_edge_in_hse06_ev": 0.58, "above_valence_edge_in_r2scan_ev": 3.52, "notes_on_hse06": ["Here a carrier lies mainly on the film's atoms beyond the defect's first neighbours at charge −2, in a trap that the film has anyway or that the defect made."]}, {"charges": "−2/−3", "above_valence_edge_in_hse06_ev": 4.37, "below_conduction_edge_in_hse06_ev": 0.43, "above_valence_edge_in_r2scan_ev": 4.32, "notes_on_hse06": ["Here a carrier lies mainly on the film's atoms beyond the defect's first neighbours at charge −2 and −3, in a trap that the film has anyway or that the defect made."]}], "vertical_levels": [{"from_charge": "0", "to_charge": "−1", "above_valence_edge_in_hse06_ev": 2.82, "below_conduction_edge_in_hse06_ev": 1.98}], "states_in_hse06": [{"charge": "0", "unpaired_electrons": 1, "carriers": "on or beside the defect", "lowest_of_the_charges_tried_at_fermi_levels": "below 0.90 eV", "formation_energy_in_r2scan_ev": 5.84, "bonds_of_the_added_Ga": "O at 1.86, O at 1.86, O at 1.87, O at 1.89 Å", "atoms_with_most_spin": [{"atom": "O37", "spin": 0.71, "from_the_added_atom_angstrom": 2.5, "bonds": "Ti at 1.97, Ti at 2.15, Sr at 2.59 Å"}, {"atom": "O3", "spin": 0.23, "from_the_added_atom_angstrom": 4.5, "bonds": "Ti at 1.87, Ti at 2.26, Ti at 2.59, Sr at 2.66, Sr at 2.67 Å"}], "other_minima": [{"uncorrected_energy_over_this_in_hse06_ev": -0.21, "unpaired_electrons": 1, "carriers": "some trapped elsewhere in the film"}, {"uncorrected_energy_over_this_in_hse06_ev": 0.18, "unpaired_electrons": 1}], "unpaired_electrons_tried_in_either_method": [1], "starts": {"HSE06": 4, "r²SCAN": 9}, "largest_force_ev_per_angstrom": 0.027, "relaxed_positions_of_atoms_that_moved_over_0.15_angstrom": {"O3": [3.18, 3.18, 8.86], "O34": [1.51, -0.91, 10.05], "O37": [2.6, 0.99, 8.61], "O39": [6.56, 4.11, 1.71], "O41": [12.03, 12.31, 7.45], "Sr64": [2.78, 4.6, 2.59], "Sr68": [6.39, 6.35, 2.41], "Sr78": [11.12, 10.7, 0.33], "Sr84": [1.08, 6.67, -0.25], "Ti97": [3.48, 3.06, -0.13], "Ti103": [2.41, 1.24, 2.07], "Ga105": [0.73, 10.66, 8.21]}}, {"charge": "−1", "unpaired_electrons": 0, "lowest_of_the_charges_tried_at_fermi_levels": "above 0.90 eV and below 4.21 eV", "formation_energy_in_r2scan_ev": 6.14, "correction_included_in_hse06_ev": 0.12, "bonds_of_the_added_Ga": "O at 1.88, O at 1.90, O at 1.94, O at 1.97, O at 2.02 Å", "unpaired_electrons_tried_in_either_method": [0], "starts": {"HSE06": 2, "r²SCAN": 7}, "largest_force_ev_per_angstrom": 0.033, "relaxed_positions_of_atoms_that_moved_over_0.15_angstrom": {"O41": [11.88, 12.2, 7.25], "O42": [2.05, 9.64, 7.23]}}, {"charge": "−2", "unpaired_electrons": 1, "carriers": "some trapped elsewhere in the film", "lowest_of_the_charges_tried_at_fermi_levels": "above 4.21 eV and below 4.37 eV", "formation_energy_in_r2scan_ev": 9.65, "correction_included_in_hse06_ev": 0.45, "bonds_of_the_added_Ga": "O at 1.88, O at 1.91, O at 1.94, O at 1.97, O at 1.98 Å", "atoms_with_most_spin": [{"atom": "Ti86", "spin": 0.84, "from_the_added_atom_angstrom": 6.7, "bonds": "O at 1.95, O at 2.05, O at 2.07, O at 2.10, O at 2.13, O at 2.15 Å"}], "other_minima": [{"uncorrected_energy_over_this_in_hse06_ev": 0.16, "unpaired_electrons": 1}], "unpaired_electrons_tried_in_either_method": [1], "starts": {"HSE06": 3, "r²SCAN": 13}, "largest_force_ev_per_angstrom": 0.029, "relaxed_positions_of_atoms_that_moved_over_0.15_angstrom": {"O13": [3.68, 10.67, 0.58], "O19": [9.76, 5.9, 9.67], "O39": [6.49, 4.1, 1.72], "O42": [2.07, 9.65, 7.2], "O44": [10.55, 8.28, -0.24], "O50": [0.33, 3.4, 9.15], "O58": [10.23, 1.35, 10.56], "Sr78": [11.14, 10.64, 0.26], "Sr84": [1.04, 6.71, -0.27], "Ti87": [6.82, 4.15, 0.04], "Ti88": [10.44, 7.93, 9.05], "Ti102": [9.32, 5.8, 0.28]}}, {"charge": "−3", "unpaired_electrons": 2, "carriers": "some trapped elsewhere in the film", "lowest_of_the_charges_tried_at_fermi_levels": "above 4.37 eV", "formation_energy_in_r2scan_ev": 13.97, "correction_included_in_hse06_ev": 0.85, "bonds_of_the_added_Ga": "O at 1.88, O at 1.92, O at 1.95, O at 1.97, O at 1.97 Å", "atoms_with_most_spin": [{"atom": "Ti86", "spin": 0.84, "from_the_added_atom_angstrom": 6.6, "bonds": "O at 1.97, O at 2.06, O at 2.08, O at 2.09, O at 2.11, O at 2.12 Å"}, {"atom": "Ti102", "spin": 0.82, "from_the_added_atom_angstrom": 6.6, "bonds": "O at 1.91, O at 1.94, O at 2.06, O at 2.06, O at 2.11, O at 2.35 Å"}], "other_minima": [{"uncorrected_energy_over_this_in_hse06_ev": 0.72, "unpaired_electrons": 0}, {"uncorrected_energy_over_this_in_hse06_ev": 0.77, "unpaired_electrons": 0, "carriers": "on or beside the defect"}], "unpaired_electrons_tried_in_either_method": [0, 2], "starts": {"HSE06": 4, "r²SCAN": 19}, "largest_force_ev_per_angstrom": 0.012, "relaxed_positions_of_atoms_that_moved_over_0.15_angstrom": {"O13": [3.69, 10.68, 0.6], "O42": [2.06, 9.65, 7.25], "O44": [10.44, 8.06, -0.19], "Sr70": [0.37, 8.57, 6.11]}}]}